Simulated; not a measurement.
{"formula": "Ti4AlGe7", "space_group": "I-4m2", "property": "electric field gradients and quadrupole couplings", "method": {"name": "r²SCAN", "program": "dft", "known_error": "In our tests on 74 crystals, 83 quadrupole couplings of various elements lay typically 10% from the measured ones, and within 25% four times in five, though small ones can be far off."}, "notes": ["The gradients are for atoms at rest. Vzz is the tensor's principal value of largest size. A coupling is the size of eQVzz/h, for the isotope's tabulated quadrupole moment Q (Stone, IAEA, INDC(NDS)-0833, 2021). A site's number counts its element's sites in the structure's order."], "structure": {"cell": {"a": 3.668, "c": 28.391}, "sites": [["Ti", "4e", 0, 0, 0.1774], ["Ti", "4f", 0, 0.5, 0.0746], ["Al", "2a", 0, 0, 0], ["Ge", "2b", 0, 0, 0.5], ["Ge", "2c", 0, 0.5, 0.25], ["Ge", "2d", 0, 0.5, 0.75], ["Ge", "4e", 0, 0, 0.3458], ["Ge", "4f", 0, 0.5, 0.5902]], "relaxed_in": "r²SCAN", "starting_structure": "a calculated one from the Materials Project"}, "values": {"sites": {"Ti1": {"Vzz_1e21_V_per_m2": -0.29, "asymmetry": 0.17, "isotope": "49Ti", "quadrupole_coupling_size_MHz": 1.75, "highest_NQR_line_MHz": 0.375}, "Ti2": {"Vzz_1e21_V_per_m2": 0.96, "asymmetry": 0.36, "isotope": "49Ti", "quadrupole_coupling_size_MHz": 5.75, "highest_NQR_line_MHz": 1.22}, "Al": {"Vzz_1e21_V_per_m2": -0.98, "asymmetry": 0.0, "Vzz_axis": "along c", "isotope": "27Al", "quadrupole_coupling_size_MHz": 3.48, "highest_NQR_line_MHz": 1.04}, "Ge1": {"Vzz_1e21_V_per_m2": 1.71, "asymmetry": 0.0, "isotope": "73Ge", "quadrupole_coupling_size_MHz": 8.1, "highest_NQR_line_MHz": 1.35}, "Ge2": {"Vzz_1e21_V_per_m2": -8.64, "asymmetry": 0.0, "isotope": "73Ge", "quadrupole_coupling_size_MHz": 40.9, "highest_NQR_line_MHz": 6.82}, "Ge3": {"Vzz_1e21_V_per_m2": -8.8, "asymmetry": 0.0, "isotope": "73Ge", "quadrupole_coupling_size_MHz": 41.7, "highest_NQR_line_MHz": 6.95}, "Ge4": {"Vzz_1e21_V_per_m2": 13.1, "asymmetry": 0.41, "isotope": "73Ge", "quadrupole_coupling_size_MHz": 62.1, "highest_NQR_line_MHz": 10.2}, "Ge5": {"Vzz_1e21_V_per_m2": 15.3, "asymmetry": 0.33, "isotope": "73Ge", "quadrupole_coupling_size_MHz": 72.3, "highest_NQR_line_MHz": 11.9}}}, "ground_state": {"method": "r²SCAN", "program": "dft", "energy_above_hull_meV_per_atom": 9, "magnetic_order": "none"}, "notes_on_the_results": {"notes": ["By Löwdin's projections, Al's p orbital along the axis of Vzz holds 0.82 electrons, and the two across it 0.66 each on average. These counts move charge from anions to cations, so they compare only between sites with like neighbours, and to about 0.03 electron. In our tests an imbalance of under 0.2 electron followed the gradient poorly.", "At Ti1, Ti2, Ge1, Ge2, Ge3, Ge4 and Ge5, a coarser mesh of k-points may change the gradient by up to a quarter, or by 0.04 × 10²¹ V/m² where it is small."]}, "run_times": {"this_property": ["r²SCAN single point with electric field gradients (12 atoms, 1,152 k-points): 20 s on 16 vCPUs (AMD EPYC).", "r²SCAN single point with electric field gradients (12 atoms, 484 k-points): 36 s on 4 vCPUs (AMD EPYC).", "r²SCAN single point (12 atoms, 484 k-points): 61 s on 4 vCPUs (AMD EPYC).", "Together these used 12 vCPU-minutes."]}}